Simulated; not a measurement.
{"formula": "ZnAlCr4S8", "space_group": "F-43m", "property": "electric field gradients and quadrupole couplings", "method": {"name": "r²SCAN", "program": "dft", "known_error": "In our tests on 74 crystals, none a known magnet or with a U, 83 quadrupole couplings lay typically 10% from the measured ones, but small ones can be far off, and in four salts with nearly degenerate d orbitals Fe's Mössbauer splittings were mostly 1.6 to 3 times too large."}, "notes": ["The gradients are for atoms at rest. Vzz is the tensor's principal value of largest size. A coupling is the size of eQVzz/h, for the isotope's tabulated quadrupole moment Q (Stone, IAEA, INDC(NDS)-0833, 2021). A site's number counts its element's sites in the structure's order.", "The gradients are those of the magnetic state, whose order, uneven filling of the orbitals or slight distortion can give a site a gradient or an asymmetry that the structure's symmetry forbids. Where it makes a site's atoms differ, the largest is given. An NQR line leaves out the hyperfine field of that order, which would split it.", "The remaining notes are on the crystal's structure and ground state.", "Without a U, r²SCAN can turn an insulating sulfide or selenide with moments into a metal, as r²SCAN did GaV₄S₈ in our tests, though most such metals had no gap in HSE06 either.", "r²SCAN can give a metal moments that are too large, or that the real one lacks, and can choose the wrong order."], "caution": "Some of these results are doubtful; see the notes after them.", "structure": {"cell": {"a": 10.011}, "sites": [["Zn", "4a", 0, 0, 0], ["Al", "4c", 0.25, 0.25, 0.25], ["Cr", "16e", 0.6266, 0.6266, 0.6266], ["S", "16e", 0.3819, 0.3819, 0.3819], ["S", "16e", 0.8659, 0.8659, 0.8659]], "relaxed_in": "r²SCAN", "starting_structure": "a guess, made by putting other elements into another crystal's structure, and relaxing or resizing it with learned potentials"}, "values": {"sites": {"Zn": {"Vzz_1e21_V_per_m2": 0.0}, "Al": {"Vzz_1e21_V_per_m2": 0.0}, "Cr": {"Vzz_1e21_V_per_m2": -0.61, "asymmetry": 0.0, "isotope": "53Cr", "quadrupole_coupling_size_MHz": 2.21, "highest_NQR_line_MHz": 1.11}, "S1": {"Vzz_1e21_V_per_m2": 5.28, "asymmetry": 0.0, "Vzz_axis": "along ⟨111⟩ (towards a neighbouring Al)", "isotope": "33S", "quadrupole_coupling_size_MHz": 8.86, "highest_NQR_line_MHz": 4.43}, "S2": {"Vzz_1e21_V_per_m2": 3.34, "asymmetry": 0.0, "Vzz_axis": "along ⟨111⟩ (towards a neighbouring Zn)", "isotope": "33S", "quadrupole_coupling_size_MHz": 5.61, "highest_NQR_line_MHz": 2.8}}}, "ground_state": {"method": "r²SCAN", "program": "dft", "energy_above_hull_meV_per_atom": 20, "magnetic_order": "ferromagnetic"}, "notes_on_the_results": {"notes": ["By Löwdin's projections, S1's p orbital along the axis of Vzz holds 1.50 electrons, and the two across it 1.64 each on average; S2's p orbital along the axis of Vzz holds 1.61 electrons, and the two across it 1.62 each on average. These counts move charge from anions to cations, so they compare only between sites with like neighbours, and to about 0.03 electron. In our tests an imbalance of under 0.2 electron followed the gradient poorly.", "At Cr, a coarser mesh of k-points may change the gradient by up to a quarter, or by 0.04 × 10²¹ V/m² where it is small.", "The remaining notes are on the crystal's structure and ground state.", "The ground state's Fermi level lies about 0.8 eV above a gap of about 0.9 eV, with 1 electron between them for every 14 atoms."]}, "run_times": {"this_property": ["r²SCAN single point with electric field gradients (14 atoms, 9×9×9 k-mesh, spin-polarised): 30 s on 16 vCPUs (AMD EPYC).", "r²SCAN single point with electric field gradients (14 atoms, 7×7×7 k-mesh, spin-polarised): 57 s on 4 vCPUs (AMD EPYC).", "r²SCAN single point (14 atoms, 7×7×7 k-mesh, spin-polarised): 57 s on 4 vCPUs (AMD EPYC).", "Together these used 16 vCPU-minutes."]}}